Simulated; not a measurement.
{"film": "amorphous In–Zn oxide (In:Zn = 1:5)", "defect": "an oxygen vacancy", "method": "Plane-wave PAW DFT in VASP 6.6.1, with the potentials In_d, Ga_d_GW, Zn, O and H, at 450 eV, in a periodic amorphous cell of about 72 metal atoms, made self-consistent at the one k-point (¼, ¼, ¼). Each run begins with a rough one in PBEsol, which in a charged cell gives a BRMIX warning, as it starts from neutral atoms. Every run is a single point at a structure that r²SCAN relaxed in our DFT code, in a cell that a learned potential had quenched. A defect's structure is a minimum from a search about one site. It needn't be the lowest there, nor its charge the stable one. The cell has one defect for about 100 O, and a uniform background cancels any charge. Its O are matched to the perfect film's by the least movement, which also names any vacant site, and a distance from the defect is from the nearest of that site and its H. r²SCAN and LAK are meta-GGAs, and HSE06 is a screened hybrid. A shift is a core electron's binding energy, as XPS sees it, less its element's mean in the perfect cell. An initial-state shift has no hole, and is that of the depth of r²SCAN's 1s level, for the metals too. A shift with the hole comes from the cost in total energy of taking an electron from one atom's O 1s, In 3d, Ga 2p or Zn 2p shell and out of the cell, while the valence electrons relax, without spin, and the atoms and the other core electrons are held. That cost less the 1s level's depth is set against its mean over eight O, or two atoms of that metal, drawn at random from the perfect cell, and the difference is added to the initial-state shift. A defect's cell is aligned with the perfect one on the levels of the half of the atoms that lie furthest from the defect. The atoms described are any hydroxyl's O, the nearest metal to any H on metal and, where electrons are trapped, the nearby metal or pair of metals whose spheres gain most s electrons in r²SCAN. Beside an H, those must also match the metals that hold the electrons in our DFT code. If that leaves no O or no metal, the most changed one is added, which is that within 4 Å whose 1s level the defect moves most, up or down. In, Ga and Zn count as bonded to O within 2.65, 2.35 and 2.5 Å, and to H within 2.45, 2.2 and 2.25, and H to O within 1.3.", "film's_making": "The film is modelled by 6 cubic, periodic and stoichiometric cells of 150 atoms, with no surface and no hydrogen of their own. A learned potential cooled each from a melt, at 30 K/ps from 1,900 to 700 K, at no pressure. Most compositions were cooled more slowly, but those like this one then tend to crystallise. 2 more of this film's cells were dropped for beginning to crystallise. r²SCAN relaxed the cells to zero pressure, though a cube keeps a shear stress of about 1 GPa, and aged them: it put a vacancy (neutral, and +2) or a proton at each O, or a hydride beside each metal atom, relaxed, undid that and relaxed again, and kept any form that was over 0.04 eV lower with no O–O or metal–metal bond. A wider search can still find lower ones. A sputtered or ALD film isn't made so, and its structure may differ.", "known_errors": "An initial-state shift can have the wrong sign beside a defect: in our first 450 or so defects, r²SCAN's hole added 0.4 to 1.0 eV at a hydroxyl, and took 0.3 to 1.0 eV from a metal with trapped electrons, 0.2 ± 0.1 from a hydride's metal and 0.1 ± 0.2 from an O beside a vacancy. Beside a charged defect that was alone, with no free carriers, the shifts would be roughly 0.2 eV higher for each positive charge and lower for each negative one, which can be 100% of them, and that isn't added. The few drawn atoms leave the zero of the shifts with a hole unsure by about 0.04 eV, or 8% of a shift of 0.5 eV. In five defects' cells, a cutoff of 600 eV or four k-points moved r²SCAN's shifts by at most 0.01 eV, or 2% of their mean size. Between gases, such shifts were within about 5% of those of PySCF with all electrons, though each metal had only two or three gases. No larger cell was tried, and no second code has repeated a film.", "lab_check": "Against hydroxyls' measured O 1s shifts in eight crystalline hydroxides and oxyhydroxides, r²SCAN's were 14% (0.16 eV) off on average, mostly too small, which passes our bar of 25%. LAK's and HSE06's were 12% off. In amorphous InGaZnO₄, ZnGa₂O₄ and ZnAl₂O₄, seven separations of O 1s from a metal's line, less the same in that metal's own oxide, were 92% (0.23 eV) off in r²SCAN, which misses that bar, though the sources themselves scatter by 0.1 to 0.3 eV. The shifts of metal–metal bonds in GaSe and InSe had the right sign and were 33% too small, but are too few for a test. No shift at a vacancy or a hydride was checked.", "series": "XPS shifts: oxygen vacancies in amorphous In–Zn oxide (In:Zn = 1:5)", "cell": {"name": "cell 3, site 128", "atoms_with_no_defect": "In12 Zn60 O78", "side_Å": 12.24, "film's_density_g/cm³": 5.92}, "charge": "+2", "metals_about_the_vacant_site_in_the_perfect_film": "In2Zn2", "atoms_within_4_Å_of_the_defect_or_described_below,_by_their_numbers_in_this_cell,_xyz_in_Å": "the vacant site: 0.00 0.00 0.00; Zn 31: 0.61 1.93 0.14; O 105: -0.68 1.87 -1.41; In 11: -2.29 0.73 -0.41; O 112: 1.18 1.29 1.85; Zn 48: 0.26 -1.84 1.79; O 86: -2.01 1.34 1.54; O 80: 0.86 -1.64 -2.21; In 2: 2.43 -0.29 -1.55; O 107: 2.17 1.73 -1.00; O 145: 2.81 -1.24 0.31; O 99: -1.58 -1.74 2.17; O 100: -2.23 -0.24 -2.30; Zn 44: 2.62 -0.20 2.01; O 118: 0.51 -3.27 0.59; Zn 41: -0.06 -3.11 -1.28; Zn 19: -0.43 1.96 2.76; Zn 25: -0.81 -1.17 -3.26; Zn 40: -2.26 -0.09 2.92; O 87: 1.43 -1.29 3.17; Zn 56: -1.48 1.45 -3.22; O 135: -3.71 -0.95 0.09; O 72: 0.17 3.81 0.44; O 76: -2.06 -3.16 -0.94; Zn 14: -2.84 -2.61 0.80", "atoms": [{"line": "O 1s of atom 105", "is": "the most changed O within 4 Å", "neighbours_(and_how_many_O_each_metal_has)": "Zn at 1.99 Å (4 O), Zn at 2.02 Å (4 O), Zn at 2.02 Å (4 O), In at 2.21 Å (5 O)", "from_the_defect_Å": 2.44, "in_the_perfect_film": "Zn at 1.90 Å (4 O), Zn at 1.90 Å (4 O), In at 2.09 Å (6 O)", "moved_from_there_Å": 1.02, "initial-state_shift_in_r²SCAN_eV": 0.36, "of_which_the_change_from_the_perfect_film_eV": 0.78, "shift_with_the_hole_eV": {"r²SCAN": 0.19, "LAK": 0.22, "HSE06": 0.25}}, {"line": "Zn 2p of atom 48", "is": "the most changed metal within 4 Å", "neighbours": "O at 1.88, 1.89 and 1.89 Å; nearest metal Zn at 2.74 Å", "from_the_defect_Å": 2.58, "in_the_perfect_film": "O at 1.98, 1.98, 1.99 and 2.00 Å; nearest metal Zn at 2.94 Å", "moved_from_there_Å": 0.6, "initial-state_shift_in_r²SCAN_eV": 0.8, "of_which_the_change_from_the_perfect_film_eV": 0.96, "shift_with_the_hole_eV": {"r²SCAN": 0.69, "LAK": 0.7, "HSE06": 0.74}}], "other_atoms_within_4_Å": {"columns": "the atom (and its neighbours), its distance from the defect in Å, its initial-state shift in r²SCAN, and the change in that from the perfect film, in eV", "rows": ["Zn 31 (4 O) 2.03 0.19 0.34", "In 11 (5 O) 2.44 0.35 -0.04", "O 112 (Zn4) 2.54 0.24 0.57", "O 86 (InZn3) 2.87 0.44 0.18", "O 80 (InZn3) 2.89 0.65 0.08", "In 2 (5 O) 2.90 0.51 0.20", "O 107 (In2Zn2) 2.95 0.51 0.55", "O 145 (InZn3) 3.09 0.68 0.36", "O 99 (Zn4) 3.20 0.33 0.24", "O 100 (InZn3) 3.21 -0.03 -0.05", "Zn 44 (4 O) 3.31 0.30 -0.19", "O 118 (Zn4) 3.36 0.36 0.37", "Zn 41 (4 O) 3.36 0.07 0.10", "Zn 19 (4 O) 3.41 -0.01 0.10", "Zn 25 (4 O) 3.56 0.24 0.06", "Zn 40 (4 O) 3.70 0.10 -0.09", "O 87 (Zn4) 3.71 0.42 0.34", "Zn 56 (4 O) 3.83 0.26 0.49", "O 135 (InZn3) 3.83 0.04 -0.05", "O 72 (InZn3) 3.84 -0.22 -0.15", "O 76 (InZn3) 3.89 0.02 0.00", "Zn 14 (4 O) 3.93 -0.09 0.02"]}, "initial-state_shifts_in_r²SCAN_of_the_cell's_77_O": {"mean_change_from_the_perfect_film_of_the_13_within_4_Å_eV": 0.25, "greatest_eV": {"here": 0.68, "at_the_same_sites_in_the_perfect_film": 0.75}, "number_over_+0.8_eV": {"here": 0, "at_the_same_sites_in_the_perfect_film": 0}}, "rough_addition_to_the_shifts_beside_the_defect_if_it_were_alone,_with_no_background_or_free_carriers,_as_a_point_charge_in_the_film's_calculated_static_permittivity_eV": 0.45, "mean_seconds_for_one_hole_on_16_vCPUs,_with_the_last_two_starting_from_r²SCAN's_orbitals": {"the start in PBEsol": 169, "r²SCAN": 284, "LAK": 470, "HSE06": 2296}, "run_times": ["r²SCAN ground state, with core levels and field gradients, in VASP, 2 runs (149 to 150 atoms): 383 to 548 s each on 16 vCPUs (AMD EPYC).", "single points with a core hole in r²SCAN, then LAK, then HSE06, in VASP, 2 runs (149 atoms): 3,050 to 3,396 s each on 16 vCPUs (AMD EPYC, Intel Xeon).", "LAK ground state, with core levels and field gradients, in VASP (149 atoms): 390 s on 16 vCPUs (AMD EPYC).", "HSE06 ground state, with core levels and field gradients, in VASP (149 atoms): 1,425 s on 16 vCPUs (AMD EPYC)."]}